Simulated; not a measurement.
{"formula": "CsKRuF6", "space_group": "Cm", "property": "band gap", "method": {"name": "HSE06, without phonons or spin–orbit coupling", "program": "dft", "known_error": "In our one test on a magnet of a 4d or 5d metal HSE06's gap was about 2 eV wider than the measured one, and in 44 magnetic insulators of 3d metals it missed by 0.7 eV on average."}, "notes": ["Whether the gap is direct is judged in the zone of the magnetic cell, which is twice as large as the crystal's primitive cell and folds its bands.", "Excitations within a partly filled d shell can absorb light far below this gap.", "The remaining notes are on the crystal's structure and ground state.", "r²SCAN can choose the wrong magnetic order, or give one to a crystal that really has none."], "caution": "The crystal's structure or ground state is in some doubt; see the notes after the results.", "structure": {"cell": {"a": 10.273, "b": 6.13, "c": 4.913, "beta": 90.01}, "sites": [["Cs", "2a", 0, 0, 0], ["K", "2a", 0.3274, 0, 0.4472], ["Ru", "2a", 0.6617, 0, 0.6946], ["F", "2a", 0.5145, 0, 0.9261], ["F", "2a", 0.807, 0, 0.46], ["F", "4b", 0.0783, 0.2706, 0.4833], ["F", "4b", 0.2459, 0.2651, 0.8988]], "relaxed_in": "r²SCAN", "starting_structure": "a calculated one from the Alexandria database"}, "values": {"band_gap_eV": 2.57, "gap_type": "direct", "least_direct_gap_eV": 2.57}, "ground_state": {"method": "r²SCAN", "program": "dft", "energy_above_hull_meV_per_atom": 20, "band_gap_eV": 0.7, "magnetic_order": "antiferromagnetic", "kind_of_order_is_decided_in_this_method": false}, "notes_on_the_results": {"notes": ["The remaining notes are on the crystal's structure and ground state.", "The crystal's relaxation began in space group P3m1 with 9 atoms in the primitive cell, and didn't keep that symmetry.", "The magnetic order is undecided, since the lowest states are too close to rank with confidence.", "The ground state leaves out spin–orbit coupling, which is strong on Ru, and can change or remove the moments, and with them the order and any gap."]}, "run_times": {"this_property": ["HSE06 single point with band energies (18 atoms, 30 k-points, bands at 5 k-points, spin-polarised): 93 s on 16 vCPUs (Intel Xeon)."]}}